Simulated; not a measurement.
{"formula": "Pb2CdO2F2", "space_group": "C2/m", "property": "electric field gradients and quadrupole couplings", "method": {"name": "r²SCAN+rVV10", "program": "dft", "known_error": "In our tests on 74 crystals, 83 quadrupole couplings of various elements lay typically 10% from the measured ones, and within 25% four times in five, though small ones can be far off."}, "notes": ["The gradients are for atoms at rest. Vzz is the tensor's principal value of largest size. A coupling is the size of eQVzz/h, for the isotope's tabulated quadrupole moment Q (Stone, IAEA, INDC(NDS)-0833, 2021).", "Spin–orbit coupling is left out, which can move the gradients at and beside Pb. In our tests it moved some heavy elements' by next to nothing, and Bi's in Bi₂Se₃ by over half.", "We haven't compared a gradient at Pb with measurement, so the known error doesn't cover it.", "The remaining notes are on the crystal's structure and ground state.", "The gap in r²SCAN+rVV10 is typically 20 to 30% too narrow, by our tests."], "caution": "Some of these results are doubtful; see the notes after them.", "structure": {"cell": {"a": 11.197, "b": 3.609, "c": 6.859, "beta": 118.46}, "sites": [["Pb", "4i", 0.1903, 0, 0.6712], ["Cd", "2a", 0, 0, 0], ["O", "4i", 0.1809, 0, 0.3159], ["F", "4i", 0.3826, 0, 0.0527]], "relaxed_in": "r²SCAN+rVV10", "starting_structure": "a calculated one from the Open Quantum Materials Database"}, "values": {"sites": {"Pb": {"Vzz_1e21_V_per_m2": 29.0, "asymmetry": 0.95}, "Cd": {"Vzz_1e21_V_per_m2": -19.3, "asymmetry": 0.42}, "O": {"Vzz_1e21_V_per_m2": -1.92, "asymmetry": 0.35, "Vzz_axis": "towards a neighbouring Pb", "isotope": "17O", "quadrupole_coupling_size_MHz": 1.19, "highest_NQR_line_MHz": 0.348}, "F": {"Vzz_1e21_V_per_m2": -1.49, "asymmetry": 0.3}}}, "ground_state": {"method": "r²SCAN+rVV10", "program": "dft", "energy_above_hull_meV_per_atom": 28, "magnetic_order": "none"}, "notes_on_the_results": {"notes": ["By Löwdin's projections, O's p orbital along the axis of Vzz holds 1.70 electrons, and the two across it 1.68 each on average. These counts move charge from anions to cations, so they compare only between sites with like neighbours, and to about 0.03 electron. In our tests an imbalance of under 0.2 electron followed the gradient poorly.", "Where the asymmetry is near 1, Vzz's sign and axis say little."]}, "run_times": {"this_property": ["r²SCAN+rVV10 single point with electric field gradients (7 atoms, 320 k-points): 12 s on 4 vCPUs (Intel Xeon).", "r²SCAN+rVV10 single point (7 atoms, 320 k-points): 14 s on 4 vCPUs (AMD EPYC).", "Together these used 1.7 vCPU-minutes."]}}